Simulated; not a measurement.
{"formula": "CsRbPdF4", "space_group": "Pmmm", "property": "band gap", "method": {"name": "HSE06, without phonons or spin–orbit coupling, but for the values that name the coupling", "program": "dft", "known_error": "We have no test on such crystals, and in our tests on nine compounds of Pd, Pt or Ir without moments, none an oxide, fluoride or chloride, HSE06 missed the measured gap by 0.3 eV on average, either way."}, "notes": ["If this gap lies between the filled and the empty d levels of Pd, excitations within that shell can absorb light far below it.", "Coordinates of k are in the reciprocal axes of the conventional cell."], "values": {"band_gap_eV": 3.98, "gap_type": "direct", "valence_top_at": "zone-boundary point k = (0.5, 0.5, 0.5)", "conduction_bottom_at": "zone-boundary point k = (0.5, 0.5, 0.5)", "least_direct_gap_eV": 3.98, "band_gap_with_spin_orbit_eV": 3.94}, "structure": {"cell": {"a": 3.821, "b": 6.249, "c": 6.649}, "sites": [["Cs", "1a", 0, 0, 0], ["Rb", "1g", 0, 0.5, 0.5], ["Pd", "1d", 0.5, 0, 0.5], ["F", "4v", 0.5, 0.2252, 0.2924]], "relaxed_in": "r²SCAN", "starting_structure": "a calculated one from the Open Quantum Materials Database"}, "ground_state": {"method": "r²SCAN", "program": "dft", "energy_above_hull_meV_per_atom": 2, "band_gap_eV": 2.2, "magnetic_order": "none"}, "notes_on_the_results": {"notes": ["The gap with spin–orbit coupling is HSE06's, less the 0.04 eV that the coupling takes from the gap in r²SCAN on this structure."]}, "run_times": {"this_property": ["HSE06 single point with band energies (7 atoms, 72 k-points, bands at 4 k-points): 14 s on 16 vCPUs (Intel Xeon).", "r²SCAN+SOC single point with band energies (7 atoms, 60 k-points, with a search for the band edges over many further k-points): 10 s on 16 vCPUs (Intel Xeon).", "Together these used 6.4 vCPU-minutes.", "Of these, the runs added for a study of the band edges with spin–orbit coupling (methods run: r²SCAN+SOC) used 2.7 vCPU-minutes.", "A calculation may also rest on runs that weren't added for it."]}}